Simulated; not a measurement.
{"formula": "C22H16O2", "space_group": "P1", "property": "orbital make-up of the electronic states", "method": {"name": "r²SCAN+rVV10, with Löwdin's projections of the states", "program": "our DFT code", "known_error": "In our tests on 61 crystals, our DFT code and VASP agreed within 0.05 eV on a centre and 1 point on a share nine times in ten, but another choice of orbitals often changes a share by 10 to 60% of itself, and typically moves a centre by 0.1 eV, or by 0.3 for an early metal's d and 0.7 for a metal's p."}, "notes": ["Our DFT code projects the states on free atoms' orbitals, made orthogonal by Löwdin's method, and our own script averages over energy, so counts and shares are approximate.", "A shell's centre is the mean energy of the middle 80% of its filled states, over all its element's atoms, and its marks are the means around their 10% and 90% points. Its count includes its share of the bonds, so a formally empty shell has one too.", "What a shell has below the lowest energy that is counted, as in the 2s bands of N, O and F, is left out, so its count can be short.", "Energies are from the valence-band top, and states are counted down to −12 eV. A shell may have gaps between its marks, so its centre is a mean and needn't be a level. Weight in a distant band can pull a mark far out, and the centre too.", "The shares of the highest filled and the lowest empty state are means over any states that are degenerate with them. Those within 0.3 eV can differ, since a flatter band nearby can outweigh that state.", "The rest of the states lies in shells that aren't named, such as most elements' outer s, or in no orbital, as between the atoms.", "The remaining notes are on the crystal's structure and ground state.", "In a crystal of molecules, the gap in r²SCAN+rVV10 was typically 35 to 45% narrower than by G₀W₀ in our tests."], "structure": {"cell": {"a": 8.768, "b": 9.393, "c": 9.775, "alpha": 95.85, "beta": 105.53, "gamma": 99.35}, "sites": [["C", "1a", 0, 0, 0], ["C", "1a", 0.0148, 0.1541, 0.6824], ["C", "1a", 0.0356, 0.655, 0.3028], ["C", "1a", 0.0249, 0.0211, 0.2529], ["C", "1a", 0.062, 0.3417, 0.5401], ["C", "1a", 0.0965, 0.2137, 0.5905], ["C", "1a", 0.108, 0.4805, 0.0921], ["C", "1a", 0.1302, 0.737, 0.7394], ["C", "1a", 0.1411, 0.1032, 0.0276], ["C", "1a", 0.1761, 0.6991, 0.2642], ["C", "1a", 0.174, 0.7123, 0.8862], ["C", "1a", 0.1701, 0.1233, 0.2844], ["C", "1a", 0.2136, 0.6126, 0.1582], ["C", "1a", 0.2227, 0.1354, 0.5547], ["C", "1a", 0.2228, 0.1654, 0.1685], ["C", "1a", 0.2714, 0.1841, 0.4275], ["C", "1a", 0.3164, 0.6754, 0.9509], ["C", "1a", 0.3621, 0.6553, 0.1075], ["C", "1a", 0.3652, 0.141, 0.6855], ["C", "1a", 0.3779, 0.6722, 0.7218], ["C", "1a", 0.4081, 0.2836, 0.444], ["C", "1a", 0.4131, 0.254, 0.8015], ["C", "1a", 0.4286, 0.6605, 0.8685], ["C", "1a", 0.4483, 0.026, 0.6904], ["C", "1a", 0.4546, 0.3329, 0.3241], ["C", "1a", 0.4861, 0.927, 0.1616], ["C", "1a", 0.4822, 0.7879, 0.2001], ["C", "1a", 0.4754, 0.6546, 0.6328], ["C", "1a", 0.5393, 0.2499, 0.922], ["C", "1a", 0.5729, 0.0209, 0.8109], ["C", "1a", 0.5932, 0.0467, 0.2516], ["C", "1a", 0.5856, 0.6362, 0.9251], ["C", "1a", 0.5892, 0.7707, 0.3292], ["C", "1a", 0.6179, 0.1326, 0.9275], ["C", "1a", 0.6303, 0.6323, 0.6919], ["C", "1a", 0.6858, 0.6241, 0.8385], ["C", "1a", 0.6945, 1.0299, 0.3822], ["C", "1a", 0.6933, 0.8912, 0.4208], ["C", "1a", 0.8691, 0.3505, 0.6749], ["C", "1a", 0.904, 0.2231, 0.7262], ["C", "1a", 0.9307, 0.5243, 0.2356], ["C", "1a", 0.9468, 0.4087, 0.5807], ["C", "1a", 0.9404, 0.9606, 0.1127], ["C", "1a", 0.9683, 0.4367, 0.1302], ["H", "1a", 0.0379, 0.0515, 0.7171], ["H", "1a", 0.0873, 0.7276, 0.9442], ["H", "1a", 0.1229, 0.3896, 0.4678], ["H", "1a", 0.1352, 0.4123, 0.0087], ["H", "1a", 0.1653, 0.0194, 0.5236], ["H", "1a", 0.1902, 0.1369, 0.9428], ["H", "1a", 0.2562, 0.8023, 0.316], ["H", "1a", 0.3497, 0.3443, 0.7986], ["H", "1a", 0.4068, 0.9425, 0.0605], ["H", "1a", 0.4133, 0.9391, 0.5993], ["H", "1a", 0.424, 0.5624, 0.1161], ["H", "1a", 0.4297, 0.6625, 0.5199], ["H", "1a", 0.4897, 0.33, 0.5491], ["H", "1a", 0.5741, 0.3372, 1.0127], ["H", "1a", 0.5986, 0.1536, 0.2189], ["H", "1a", 0.5903, 0.6619, 0.3569], ["H", "1a", 0.6349, 0.9298, 0.8141], ["H", "1a", 0.6295, 0.6287, 0.0384], ["H", "1a", 0.7135, 0.1267, 0.0222], ["H", "1a", 0.7089, 0.6226, 0.6241], ["H", "1a", 0.7754, 0.1243, 0.452], ["H", "1a", 0.7751, 0.8763, 0.521], ["H", "1a", 0.807, 0.6067, 0.8848], ["H", "1a", 0.7798, 0.402, 0.7073], ["H", "1a", 0.8214, 0.49, 0.2657], ["H", "1a", 0.8419, 0.1766, 0.7981], ["H", "1a", 0.8288, 0.8816, 0.091], ["H", "1a", 0.8887, 0.3338, 0.0772], ["H", "1a", 0.9182, 0.5063, 0.538], ["H", "1a", 0.9367, 0.949, 0.8903], ["H", "1a", 0.9777, 0.9887, 0.339], ["H", "1a", 1.0087, 0.723, 0.3865], ["O", "1a", 0.0108, 0.7809, 0.6779], ["O", "1a", 0.2324, 0.706, 0.6599], ["O", "1a", 0.3577, 0.2694, 0.1887], ["O", "1a", 0.5728, 0.4241, 0.3298]], "relaxed_in": "r²SCAN+rVV10", "starting_structure": "a measured one from the Crystallography Open Database"}, "values": {"filled_shells": {"C 2p": {"electrons_per_atom": 2.8, "centre_eV": -4.27, "lower_mark_eV": -9.0, "upper_mark_eV": -0.5}, "H 1s": {"electrons_per_atom": 0.7, "centre_eV": -5.21, "lower_mark_eV": -9.2, "upper_mark_eV": -2.4}, "O 2p": {"electrons_per_atom": 4.4, "centre_eV": -3.93, "lower_mark_eV": -8.6, "upper_mark_eV": -0.8}}, "shares_within_0.3_eV_of_the_valence_band_top_percent": {"C 2p": 90, "O 2p": 8, "H 1s": 1, "the rest": 1}, "shares_within_0.3_eV_of_the_conduction_band_bottom_percent": {"C 2p": 82, "O 2p": 13, "H 1s": 1, "the rest": 4}, "shares_of_the_highest_filled_state_percent": {"C 2p": 85, "O 2p": 13, "the rest": 1}, "shares_of_the_lowest_empty_state_percent": {"C 2p": 82, "O 2p": 13, "H 1s": 1, "the rest": 4}}, "ground_state": {"method": "r²SCAN+rVV10", "program": "our DFT code", "energy_above_hull_meV_per_atom": 185, "magnetic_order": "none"}, "notes_on_the_results": {"notes": ["The remaining notes are on the crystal's structure and ground state.", "Its volume ends 8% smaller than in the measured structure from which it began. The calculation leaves out thermal and zero-point expansion."]}, "run_times": {"this_property": ["Our DFT code, r²SCAN+rVV10 single point with density of states (80 atoms, 3×3×3 k-mesh, 252-point k-mesh for the density of states): 14 min on 16 vCPUs (Intel Xeon)."]}}